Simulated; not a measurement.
{"formula": "Pb2Cu(OH)4Cl2", "space_group": "P4mm", "property": "surface energy and band edges", "of": {"face": "(0 0 1)", "terminations": ["Cl, with 2 Pb at 1.30 Å beneath it as cut", "Cl, with 4 H at 1.66 Å beneath it as cut"]}, "method": {"name": "r²SCAN+rVV10 on a slab", "program": "dft"}, "notes": ["The cut breaks 11.7 Pb–Cl (3.36 Å) and 2.9 Cu–Cl (2.52 Å) bonds per nm², for the two new faces together.", "The slab's two sides differ, so its energy and stress are their means, and any pair of numbers is in the order of the terminations.", "The slab is bare and stoichiometric. A learned potential (PET-OMat) chose its cut.", "The values leave out spin–orbit coupling.", "The remaining notes are on the crystal's structure and ground state.", "r²SCAN binds monovalent Cu in oxides too weakly against divalent Cu and the metal, by about 0.1 eV for each Cu atom in our test against measurement. So it makes Cu₂O unstable against CuO and Cu, though the real one is stable. r²SCAN binds monovalent Cu in halides too weakly against divalent Cu and the metal, by 0.3 to 0.5 eV for each Cu atom in our tests against measurement. So it makes the real CuCl, CuBr and CuI unstable, and halides with less Cu too stable.", "Without a U, the gap in r²SCAN+rVV10 of a compound with moments on an open d shell can be several times too narrow.", "r²SCAN+rVV10 can choose the wrong magnetic order, or give one to a crystal that really has none."], "caution": "Some of these results are doubtful; see the notes after them.", "structure": {"cell": {"a": 5.838, "c": 5.455}, "sites": [["Pb", "2c", 0.5, 0, 0], ["Cu", "1a", 0, 0, 0.3008], ["O", "4d", 0.235, 0.235, 0.2415], ["H", "4d", 0.3, 0.3, 0.3902], ["Cl", "1a", 0, 0, 0.7623], ["Cl", "1b", 0.5, 0.5, 0.6938]], "relaxed_in": "r²SCAN+rVV10", "starting_structure": "a measured one from the Crystallography Open Database", "slab": {"atoms": 78, "thickness_A": 16.4, "surface_cell": {"a": 8.26, "b": 8.26, "gamma": 90.0}}}, "values": {"mean_surface_energy_J_per_m2": null, "ionisation_energy_eV": null, "electron_affinity_eV": null}, "ground_state": {"method": "r²SCAN+rVV10", "program": "dft", "energy_above_hull_meV_per_atom": 5, "magnetic_order": "antiferromagnetic"}, "notes_on_the_results": {"notes": ["As cut, the slab seems to have an electric field inside, from a polar cut or from charge that passes between its sides, and it wasn't relaxed. Another termination of this face needn't have one. Such a field tilts a slab's levels, and makes its energy depend on its thickness. So its figures are unreliable, and none is given as a value."], "on_the_method": {"known_error": "None applies, since it gives no value."}}, "run_times": {"this_property": ["The learned potential PET-OMat, first guess at the structure, which DFT may not use (26 atoms): 16 s on 4 vCPUs (AMD EPYC).", "The learned potential PET-OMat, screening and relaxations of candidate slabs, 10 runs: from 9 s (at most 96 atoms) to 4.9 min (at most 200 atoms, 7 faces) on 16 vCPUs, summing to 22 min.", "r²SCAN+rVV10 single point, 28 runs (spin-polarised): from 10 s (26 atoms, 45 k-points) to 7.8 min (208 atoms, 6 k-points, cell with vacuum) on 16 vCPUs, summing to 60 min.", "r²SCAN+rVV10 single point, 2 runs (26 atoms, spin-polarised): 22 s (40 k-points) and 30 s (36 k-points) on 4 vCPUs.", "r²SCAN+rVV10 single point, 4 runs (208 atoms, spin-polarised, cell with vacuum): from 5.6 min (25 k-points) to 29 min (21 k-points) on 32 vCPUs, summing to 57 min.", "r²SCAN+rVV10 relaxation in a fixed cell, 2 runs (4 k-points, spin-polarised, cell with vacuum, 7 steps): 2.7 min (130 atoms) and 5.4 min (208 atoms) on 16 vCPUs (AMD EPYC).", "r²SCAN+rVV10 single point with band energies (208 atoms, 4 k-points, bands at 10 k-points, spin-polarised, cell with vacuum): 6.8 min on 16 vCPUs (AMD EPYC).", "r²SCAN+rVV10 single point with band energies (26 atoms, 3×3×3 k-mesh, bands at 1 k-point, spin-polarised): 19 s on 4 vCPUs (Intel Xeon).", "HSE06 single point with band energies (26 atoms, 3×3×3 k-mesh, bands at 3 k-points, spin-polarised): 52 s on 16 vCPUs (AMD EPYC).", "HSE06 single point (130 atoms, 2 k-points, spin-polarised, cell with vacuum): 6.9 min on 16 vCPUs (AMD EPYC).", "Together these used 59 vCPU-hours.", "These runs were for 10 cuts of its faces together."]}}